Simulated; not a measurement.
{"formula": "MoRh6Ir2", "space_group": "C2/m", "property": "orbital make-up of the electronic states", "method": {"name": "r²SCAN, with Löwdin's projections of the states", "program": "our DFT code", "known_error": "In our tests on 61 crystals, our DFT code and VASP agreed within 0.05 eV on a centre and 1 point on a share nine times in ten, but another choice of orbitals often changes a share by 10 to 60% of itself, and typically moves a centre by 0.1 eV, or by 0.3 for an early metal's d and 0.7 for a metal's p."}, "notes": ["Our DFT code projects the states on free atoms' orbitals, made orthogonal by Löwdin's method, and our own script averages over energy, so counts and shares are approximate.", "A shell's centre is the mean energy of the middle 80% of its filled states, over all its element's atoms, and its marks are the means around their 10% and 90% points. Its count includes its share of the bonds, so a formally empty shell has one too.", "Energies are from the Fermi level, and states are counted down to −12 eV, or −17 for Mo 4d. A shell may have gaps between its marks, so its centre is a mean and needn't be a level. Weight in a distant band can pull a mark far out, and the centre too.", "Densities of states are of both spins, and are converged to about 5%, except beside narrow peaks and in dips. Those at the Fermi level are averaged over about 0.1 eV, so beside a steep edge they take in its tail.", "The rest of the states lies in shells that aren't named, such as most elements' outer s, or in no orbital, as between the atoms. Most metals' empty p shells aren't projected on, so their neighbours' counts and shares take in part of that weight.", "These states are calculated without spin–orbit coupling, which would split Ir 5d."], "structure": {"cell": {"a": 8.571, "b": 3.818, "c": 8.12, "beta": 108.63}, "sites": [["Mo", "2a", 0, 0, 0], ["Rh", "4i", 0.0007, 0, 0.672], ["Rh", "4i", 0.3334, 0, 0.1088], ["Rh", "4i", 0.336, 0, 0.4493], ["Ir", "4i", 0.3361, 0, 0.7776]], "relaxed_in": "r²SCAN", "starting_structure": "a calculated one from the Alexandria database"}, "values": {"filled_shells": {"Mo 4d": {"electrons_per_atom": 5.1, "centre_eV": -3.37, "lower_mark_eV": -6.1, "upper_mark_eV": -0.7}, "Rh 4d": {"electrons_per_atom": 8.1, "centre_eV": -3.16, "lower_mark_eV": -5.7, "upper_mark_eV": -0.8}, "Ir 5d": {"electrons_per_atom": 7.8, "centre_eV": -3.58, "lower_mark_eV": -5.9, "upper_mark_eV": -0.8}}, "states_at_the_fermi_level_per_eV_per_atom": 0.91, "mean_states_per_eV_per_atom_in_ranges_from_the_fermi_level": {"−1.5 to 0 eV": 1.14, "−0.3 to 0 eV": 1.0, "0 to 0.3 eV": 0.91, "0 to 1.5 eV": 0.98}, "shares_at_the_fermi_level_percent": {"Rh 4d": 64, "Ir 5d": 23, "Mo 4d": 6, "the rest": 6}, "states_at_the_fermi_level_per_eV_per_atom_of_its_element": {"Mo 4d": 0.52, "Rh 4d": 0.87, "Ir 5d": 0.95}}, "ground_state": {"method": "r²SCAN", "program": "our DFT code", "energy_above_hull_meV_per_atom": 31, "magnetic_order": "none"}, "notes_on_the_results": {"notes": ["Within 1.5 eV of the Fermi level the density of states, per eV and atom and averaged over about 0.1 eV, is highest (1.40) at −1.40 eV. Within 1.5 eV of the Fermi level it is lowest (0.69) at the upper end of that range."]}, "run_times": {"this_property": ["Our DFT code, r²SCAN single point with density of states (9 atoms, 11×11×11 k-mesh, 20×20×20 k-mesh for the density of states): 2.2 min on 16 vCPUs (AMD EPYC)."]}}